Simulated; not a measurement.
{"formula": "Ca4Nb2O9", "space_group": "P2_1/c", "property": "elastic stiffness", "method": {"name": "r²SCAN, from the stresses under strains of about 1% with the atoms relaxed, at 0 K", "program": "dft", "known_error": "In our tests of r²SCAN on semiconductors and insulators without moments, the bulk modulus was typically 6% from the measured one (167 crystals), and the shear modulus 4%, mostly too high (57)."}, "notes": ["The constants are the independent ones, in Voigt's notation, with x along a and y in the plane of a and b.", "The first three moduli are a polycrystal's, as Hill's means of Reuss's and Voigt's bounds, and they give the sound speeds and the Debye temperature. The hydrostatic bulk modulus is a single crystal's, in the limit of zero pressure. The minimum conductivity is Cahill's estimate of what vibrations alone would carry in the same solid fully disordered, at high temperature, and isn't the crystal's.", "An elastically stable crystal can still have unstable vibrations.", "The remaining notes are on the crystal's structure and ground state.", "In a wide-gap oxide of Ti, V, Nb, Ta, Mo or W, the gap in r²SCAN is typically 0 to 15% below the measured edge of absorption, by our tests."], "values": {"bulk_modulus_GPa": 130, "shear_modulus_GPa": 71.2, "young_modulus_GPa": 181, "poisson_ratio": 0.27, "elastically_stable": true, "elastic_constants_GPa": {"C11": 230, "C12": 85.1, "C13": 74.8, "C22": 228, "C23": 84.2, "C33": 229, "C44": 67.2, "C55": 77.3, "C66": 64.9, "C15": -1.5, "C25": 5.1, "C35": 2.9, "C46": -2.5}, "density_g_per_cm3": 4.25, "hydrostatic_bulk_modulus_GPa": 130, "bulk_modulus_bounds_GPa": [130, 130], "shear_modulus_bounds_GPa": [70.9, 71.4], "universal_anisotropy_index": 0.03, "bulk_over_shear_modulus": 1.83, "young_moduli_along_x_y_z_GPa": [189, 180, 188], "linear_compressibilities_along_x_y_z_per_TPa": [2.58, 2.46, 2.62], "longitudinal_sound_speed_km_per_s": 7.28, "transverse_sound_speed_km_per_s": 4.09, "mean_sound_speed_km_per_s": 4.55, "debye_temperature_K": 580, "minimum_lattice_thermal_conductivity_W_per_m_K": 1.6}, "structure": {"cell": {"a": 9.82, "b": 5.522, "c": 17.049, "beta": 123.98}, "sites": [["Ca", "2a", 0, 0, 0], ["Ca", "2d", 0.5, 0, 0.5], ["Ca", "4e", 0.0449, 0.0204, 0.3917], ["Ca", "4e", 0.2865, 0.5022, 0.7705], ["Ca", "4e", 0.3776, 0.0165, 0.0738], ["Nb", "4e", 0.1768, 0.5103, 0.3371], ["Nb", "4e", 0.3301, 0.5082, 0.1621], ["O", "4e", 0.0474, 0.7005, 0.7502], ["O", "4e", 0.1244, 0.616, 0.4246], ["O", "4e", 0.1714, 0.1699, 0.5515], ["O", "4e", 0.1995, 0.7019, 0.6291], ["O", "4e", 0.2232, 0.0926, 0.7342], ["O", "4e", 0.2636, 0.2096, 0.4026], ["O", "4e", 0.3798, 0.6778, 0.3989], ["O", "4e", 0.4435, 0.6183, 0.1066], ["O", "4e", 0.479, 0.2133, 0.2175]], "relaxed_in": "r²SCAN", "starting_structure": "a calculated one from the Materials Project"}, "ground_state": {"method": "r²SCAN", "program": "dft", "energy_above_hull_meV_per_atom": 0, "magnetic_order": "none"}, "run_times": {"this_property": ["r²SCAN relaxation in a fixed cell for the elastic constants, 3 runs (60 atoms, 24 k-points, 5 steps): 90 to 97 s each on 4 vCPUs (AMD EPYC), summing to 4.7 min.", "r²SCAN relaxation in a fixed cell for the elastic constants, 3 runs (60 atoms, 24 k-points): from 4 s (5 steps) to 5 s (6 steps) on one H100 GPU, summing to 14 s.", "r²SCAN relaxation in a fixed cell for the elastic constants, 3 runs (60 atoms, 24 k-points): from 20 s (1 step) to 63 s (7 steps) on 16 vCPUs, summing to 2.2 min.", "Together these used 55 vCPU-minutes and 14 s of an H100."]}}